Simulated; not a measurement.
{"formula": "NbV6Mo2", "space_group": "C2/m", "property": "plasma frequency and Fermi velocity", "method": {"name": "r²SCAN", "program": "The DFT code and BoltzTraP2 26.3.1", "known_error": "In our tests on 28 metals, its plasma frequencies missed the measured ones by 13% in the median and were mostly too high, most of all in the magnets Fe and FeSn, at 1.7 and 2.6 times the measured."}, "notes": ["BoltzTraP2 interpolated the bands from 10137 irreducible k-points. The sums over the Fermi surface are at 300 K, without spin–orbit coupling. The plasma frequency is Drude's, unscreened. All electrons are taken to have one mean free path λ, which isn't calculated. Correlations that make electrons heavier are left out.", "These are the figures of the magnetic order that is given, and can change much with that order."], "caution": "The crystal's structure or ground state is in some doubt; see the notes after the results.", "structure": {"cell": {"a": 9.637, "b": 3.065, "c": 9.173, "beta": 107.76}, "sites": [["Nb", "2a", 0, 0, 0], ["V", "4i", 0.0092, 0, 0.3408], ["V", "4i", 0.3322, 0, 0.12], ["V", "4i", 0.3367, 0, 0.4427], ["Mo", "4i", 0.3246, 0, 0.7688]], "relaxed_in": "r²SCAN", "starting_structure": "a calculated one from the Alexandria database"}, "values": {"plasma_frequency_eV": 5.1, "rms_fermi_velocity_1e5_m_per_s": 3.44, "resistivity_times_mean_free_path_1e-16_ohm_m2": 7.12, "lowest_plasma_frequency_eV": 4.17, "highest_plasma_frequency_eV": 6.39, "resistivity_times_mean_free_path_along_best_axis_1e-16_ohm_m2": 4.52, "resistivity_times_mean_free_path_along_worst_axis_1e-16_ohm_m2": 10.6, "spin_polarisation_of_current_percent": 10}, "ground_state": {"method": "r²SCAN", "program": "dft", "energy_above_hull_meV_per_atom": 43, "magnetic_order": "ferromagnetic", "kind_of_order_is_decided_in_this_method": false}, "notes_on_the_results": {"notes": ["The plasma frequency is 6.39 eV along b, 4.43 at 5° from the normal to the bc plane and 4.17 at 5° from c, with a root mean square of 5.10.", "The resistivity times λ is 4.52 × 10⁻¹⁶ Ω m² along b, 9.52 at 5° from a and 10.6 at 5° from the normal to the ab plane, with a harmonic mean of 7.12.", "The mean plasma frequency is 3.79 eV for the majority spin and 3.41 eV for the minority spin, which add in squares. In these sums the two spins have 0.54 and 0.67 states per eV and atom, with root-mean-square velocities of 3.82 and 3.09 × 10⁵ m/s. With one relaxation time, the current's spin polarisation is 10%, in favour of the majority spin.", "The remaining notes are on the crystal's structure and ground state.", "The magnetic order is undecided, since the lowest states are too close to rank with confidence. DFT often gives a metal weak moments that the real one lacks, so this one's may not be real."]}, "run_times": {"this_property": ["r²SCAN single point with band energies, 28 runs (9 atoms, 800 k-points, spin-polarised): from 28 s (bands at 550 k-points) to 49 s (bands at 662 k-points) on 16 vCPUs, summing to 18 min.", "BoltzTraP2, band interpolation and Boltzmann transport, 3 runs (9 atoms, 24 bands): from 10 s (482 irreducible k-points) to 15 s (1,101 irreducible k-points) on 4 vCPUs (Intel Xeon), summing to 36 s.", "BoltzTraP2, band interpolation and Boltzmann transport, 2 runs (9 atoms, 24 bands): 51 s (3,310 irreducible k-points) and 4.5 min (10,137 irreducible k-points) on 32 vCPUs (AMD EPYC).", "Together these used 7.8 vCPU-hours."]}}